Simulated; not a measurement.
{"formula": "TaIrSi", "space_group": "Pnma", "property": "surface energy and work function", "of": {"face": "(0 0 1)", "termination": "Ir, with Si at 0.43 Å beneath it as cut"}, "method": {"name": "r²SCAN on a slab", "program": "dft", "known_error": "In our r²SCAN tests, work functions were 0.2 eV too low on average and up to 0.7 (37 faces of 16 crystals), and five elements' mean surface energies within 21% of measurement; compounds' are untested."}, "notes": ["The surface stress is rough: in our test on one face of a metal, it went from 0.8 to 1.9 N/m with the mesh and the thickness.", "The slab is bare and stoichiometric. A learned potential (PET-OMat) chose its cut and starting positions, from which r²SCAN relaxed it. A reconstruction may have been missed, and no other thickness was tried.", "The values leave out spin–orbit coupling."], "structure": {"cell": {"a": 6.401, "b": 3.78, "c": 7.275}, "sites": [["Ta", "4c", 0.024, 0.25, 0.1714], ["Ir", "4c", 0.145, 0.25, 0.5654], ["Si", "4c", 0.2686, 0.25, 0.8758]], "relaxed_in": "r²SCAN", "starting_structure": "a measured one from the Crystallography Open Database", "slab": {"atoms": 24, "thickness_A": 14.6, "surface_cell": {"a": 3.78, "b": 6.4, "gamma": 90.0}}}, "values": {"surface_energy_J_per_m2": 2.95, "work_function_eV": 4.57, "tensile_surface_stress_averaged_over_directions_N_per_m": 4.0, "outer_atoms_move_out_from_slab_middle_A": {"Ir": -0.22}}, "ground_state": {"method": "r²SCAN", "program": "dft", "energy_above_hull_meV_per_atom": 0, "magnetic_order": "none"}, "notes_on_the_results": {"notes": ["The cut breaks 16.5 Ir–Si (2.40 Å), 16.5 Ta–Ir (2.97 Å), 8.3 Ir–Ir (2.81 Å), 8.3 Ta–Si (2.66 Å) and 8.3 Ta–Ta (3.14 Å) bonds per nm², for the two new faces together.", "Another cut of this face gives 3.09 J/m²."]}, "run_times": {"this_property": ["The learned potential PET-OMat, first guess at the structure, which DFT may not use (12 atoms): 7 s on 4 vCPUs (Intel Xeon).", "The learned potential PET-OMat, screening and relaxations of candidate slabs, 3 runs (at most 112 atoms): from 38 s (1 face) to 5.6 min (13 faces) on 16 vCPUs, summing to 7.0 min.", "r²SCAN relaxation in a fixed cell, 5 runs (cell with vacuum): from 22 s (24 atoms, 60 k-points, 5 steps) to 2.2 min (48 atoms, 30 k-points, 8 steps) on 16 vCPUs (AMD EPYC), summing to 5.2 min.", "r²SCAN single point, 9 runs: from 14 s (12 atoms, 1,215 k-points) to 96 s (48 atoms, 60 k-points, cell with vacuum) on 16 vCPUs (AMD EPYC), summing to 6.0 min.", "Together these used 4.9 vCPU-hours.", "These runs were for 5 cuts of its faces together."]}}